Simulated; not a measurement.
{"formula": "Sc2PdCu", "space_group": "P4/mmm", "property": "relaxed structure and formation energy", "method": {"name": "r²SCAN", "program": "dft", "known_error": "On alloys and other crystals with few anions or none in our tests, it missed measured formation enthalpies by 0.05 eV per atom and volumes by 1.5% on average. Its competing phases and elements may have used any of our builds. Put on one zero, their energies agreed within 0.13 meV per atom in nine of ten, but about one magnetic run in fifty ended in another state."}, "notes": ["A learned potential took the relaxation's first steps, and DFT finished it. No distortion of lower symmetry was looked for, except any that an order of spins or orbitals brings, so the crystal may be unstable against one.", "The hull is built from a list of measured and predicted phases of these elements, in the same method. Most of those were relaxed by a learned potential and then loosely by DFT, which in a few left the potential's cell as it was.", "In our tests the cohesive energies of 22 transition metals missed by 0.4 eV per atom on average, and a compound carries its elements' errors in proportion.", "The states at the Fermi level are averaged over about 0.1 eV.", "The formation energy is relative to hcp Sc (ferromagnetic in r²SCAN, unlike the real metal; the moments lower that metal by about 40 meV per Sc atom), fcc Pd (ferromagnetic in r²SCAN, unlike the real metal; the moments lower that metal by about 10 meV per Pd atom) and fcc Cu."], "structure": {"cell": {"a": 3.265, "c": 6.534}, "sites": [["Sc", "2g", 0, 0, 0.2548], ["Pd", "1c", 0.5, 0.5, 0], ["Cu", "1d", 0.5, 0.5, 0.5]], "relaxed_in": "r²SCAN", "before_relaxation": {"source": "a calculated one from the Alexandria database", "space_group": "P4/mmm", "cell": {"a": 3.262, "c": 6.677}, "sites": [["Sc", "2g", 0, 0, 0.2549], ["Pd", "1c", 0.5, 0.5, 0], ["Cu", "1d", 0.5, 0.5, 0.5]]}}, "values": {"formation_energy_eV_per_atom": -0.588, "energy_above_hull_meV_per_atom": 2, "cohesive_energy_eV_per_atom": 4.6, "band_gap_eV": 0.0, "states_at_fermi_level_per_eV_per_atom": 0.69, "unenhanced_sommerfeld_coefficient_mJ_per_K2_per_mol_of_atoms": 1.62, "density_g_per_cm3": 6.2, "volume_Å3_per_atom": 17.41, "magnetic_order": "none", "dimensions_of_bonding": 3, "is_polar": false, "nearest_neighbours_Å": {"Sc–Cu": 2.81, "Sc–Pd": 2.85}, "neighbours": {"Sc": "4 Cu at 2.81 Å, 4 Pd at 2.85 Å and 6 Sc (1 at 3.20, 4 at 3.26 and 1 at 3.33 Å)", "Pd": "8 Sc at 2.85 Å, 4 Pd at 3.26 Å and 2 Cu at 3.27 Å", "Cu": "8 Sc at 2.81 Å, 4 Cu at 3.26 Å and 2 Pd at 3.27 Å"}, "lowest_mixture_of_other_formulas": [{"formula": "Sc4Pd3Cu", "space_group": "P4/mmm", "share_of_atoms": 0.571, "formation_energy_eV_per_atom": -0.749, "structure_is_from": "Alexandria"}, {"formula": "Sc6PdCu5", "space_group": "Cmmm", "share_of_atoms": 0.429, "formation_energy_eV_per_atom": -0.378, "structure_is_from": "Alexandria"}], "energy_above_that_mixture_meV_per_atom": 2}, "notes_on_the_results": {"notes": ["Another structure of this formula, one from the Materials Project in space group Fm-3m, lies 2 meV per atom above the crystal, which counts as a tie, and has nearly the same volume.", "The relaxed crystal is itself among the listed phases, one from Alexandria.", "No lower state came from starting with parallel or opposed spins."]}, "run_times": {"relaxation_and_ground_state": ["The learned potential PET-MAD, first guess at the structure, which DFT may not use (4 atoms): 15 s on 4 vCPUs (AMD EPYC).", "r²SCAN single point, 11 runs: from 4 s (4 atoms, 512 k-points, light settings) to 13 s (8 atoms, 243 k-points, spin-polarised, light settings) on 4 vCPUs (AMD EPYC), summing to 90 s.", "r²SCAN relaxation (4 atoms, 512 k-points, 4 steps): 9 s on 4 vCPUs (AMD EPYC).", "r²SCAN relaxation (4 atoms, 2,800 k-points, 6 steps): 14 s on 16 vCPUs (AMD EPYC).", "r²SCAN single point with band energies (4 atoms, 576 k-points, bands at 269 k-points): 13 s on 4 vCPUs (AMD EPYC).", "Together these used 12 vCPU-minutes."]}}